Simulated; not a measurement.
{"formula": "C24H34N4NiS4", "space_group": "P-1", "property": "electric field gradients and quadrupole couplings", "method": {"name": "r²SCAN+rVV10", "program": "our DFT code", "known_error": "In our tests on 74 crystals, 83 quadrupole couplings of various elements lay typically 10% from the measured ones, and within 25% four times in five, though small ones can be far off."}, "notes": ["The gradients are for atoms at rest. Vzz is the tensor's principal value of largest size. A coupling is the size of eQVzz/h, for the isotope's tabulated quadrupole moment Q (Stone, IAEA, INDC(NDS)-0833, 2021). A site's number counts its element's sites in the structure's order.", "The gradient at Ni is less sure than the known error says. In our repeats of gradients over 0.3 × 10²¹ V/m² that passed our other checks, our DFT code's and VASP's sizes differed by over a quarter at 17 of 48 sites of Ni and 12 of 44 of Ir, against 4% of all others.", "Our tests had no ²H, and no ¹⁴N in a molecule. Where water or a CH₃, NH₃ or NH₄ group turns, a measured coupling is an average, and can be far smaller."], "caution": "The crystal's structure or ground state is in some doubt; see the notes after the results.", "structure": {"cell": {"a": 6.554, "b": 10.244, "c": 10.429, "alpha": 77.07, "beta": 73.59, "gamma": 78.03}, "sites": [["N", "2i", 0.3394, 0.0861, 0.2259], ["N", "2i", 0.4619, 0.7855, 0.489], ["H", "2i", -0.0138, 0.5572, 0.2385], ["H", "2i", 0.092, 0.3127, 0.2292], ["H", "2i", 0.1236, 0.8175, 0.5601], ["H", "2i", 0.1617, -0.0034, 0.4118], ["H", "2i", 0.2081, 0.2921, 0.5554], ["H", "2i", 0.2257, 0.6838, 0.4643], ["H", "2i", 0.2653, 0.7033, 0.1905], ["H", "2i", 0.2577, 0.6624, 0.6319], ["H", "2i", 0.2432, 0.6407, 0.8783], ["H", "2i", 0.3736, 0.3982, 0.4286], ["H", "2i", 0.369, 0.3853, 0.6023], ["H", "2i", 0.3573, 0.1052, 0.6814], ["H", "2i", 0.3631, 0.8683, 0.7845], ["H", "2i", 0.378, 0.0727, 0.4196], ["H", "2i", 0.3482, 0.3961, 0.8688], ["H", "2i", 0.4427, 0.8254, 0.284], ["H", "2i", 0.4303, 0.8375, 0.9412], ["Ni", "1a", 0, 0, 0], ["C", "2i", 0.1553, 0.5139, 0.2141], ["C", "2i", 0.2146, 0.3762, 0.2089], ["C", "2i", 0.2185, 0.064, 0.153], ["C", "2i", 0.2563, 0.735, 0.5381], ["C", "2i", 0.3121, 0.5959, 0.1874], ["C", "2i", 0.3285, 0.0108, 0.3642], ["C", "2i", 0.363, 0.3287, 0.5252], ["C", "2i", 0.4308, 0.3198, 0.1773], ["C", "2i", 0.4122, 0.5973, 0.8503], ["C", "2i", 0.4769, 0.8747, 0.358], ["C", "2i", 0.4711, 0.4602, 0.8451], ["C", "2i", 0.4947, 0.8273, 0.8342], ["S", "2i", 0.0313, 0.9555, 0.2102], ["S", "2i", 0.227, 0.1352, 0.9868]], "relaxed_in": "r²SCAN+rVV10", "starting_structure": "a measured one from the Crystallography Open Database"}, "values": {"sites": {"N1": {"Vzz_1e21_V_per_m2": -7.2, "asymmetry": 0.0, "Vzz_axis": "at 87° to its shortest bond (to C)", "isotope": "14N", "quadrupole_coupling_size_MHz": 3.56, "highest_NQR_line_MHz": 2.67}, "N2": {"Vzz_1e21_V_per_m2": -11.2, "asymmetry": 0.03, "Vzz_axis": "at 70° to its shortest bond (to C)", "isotope": "14N", "quadrupole_coupling_size_MHz": 5.52, "highest_NQR_line_MHz": 4.18}, "H1": {"Vzz_1e21_V_per_m2": 2.9, "asymmetry": 0.06, "isotope": "2H", "quadrupole_coupling_size_MHz": 0.2, "highest_NQR_line_MHz": 0.153}, "H2": {"Vzz_1e21_V_per_m2": 2.91, "asymmetry": 0.07, "isotope": "2H", "quadrupole_coupling_size_MHz": 0.201, "highest_NQR_line_MHz": 0.154}, "H3": {"Vzz_1e21_V_per_m2": 2.81, "asymmetry": 0.06, "isotope": "2H", "quadrupole_coupling_size_MHz": 0.194, "highest_NQR_line_MHz": 0.149}, "H4": {"Vzz_1e21_V_per_m2": 2.73, "asymmetry": 0.07, "isotope": "2H", "quadrupole_coupling_size_MHz": 0.189, "highest_NQR_line_MHz": 0.145}, "H5": {"Vzz_1e21_V_per_m2": 2.75, "asymmetry": 0.06, "isotope": "2H", "quadrupole_coupling_size_MHz": 0.19, "highest_NQR_line_MHz": 0.145}, "H6": {"Vzz_1e21_V_per_m2": 2.57, "asymmetry": 0.07, "isotope": "2H", "quadrupole_coupling_size_MHz": 0.178, "highest_NQR_line_MHz": 0.136}, "H7": {"Vzz_1e21_V_per_m2": 2.82, "asymmetry": 0.06, "isotope": "2H", "quadrupole_coupling_size_MHz": 0.195, "highest_NQR_line_MHz": 0.149}, "H8": {"Vzz_1e21_V_per_m2": 2.77, "asymmetry": 0.06, "isotope": "2H", "quadrupole_coupling_size_MHz": 0.191, "highest_NQR_line_MHz": 0.146}, "H9": {"Vzz_1e21_V_per_m2": 2.83, "asymmetry": 0.07, "isotope": "2H", "quadrupole_coupling_size_MHz": 0.196, "highest_NQR_line_MHz": 0.15}, "H10": {"Vzz_1e21_V_per_m2": 2.76, "asymmetry": 0.06, "isotope": "2H", "quadrupole_coupling_size_MHz": 0.191, "highest_NQR_line_MHz": 0.146}, "H11": {"Vzz_1e21_V_per_m2": 2.58, "asymmetry": 0.06, "isotope": "2H", "quadrupole_coupling_size_MHz": 0.178, "highest_NQR_line_MHz": 0.136}, "H12": {"Vzz_1e21_V_per_m2": 2.69, "asymmetry": 0.06, "isotope": "2H", "quadrupole_coupling_size_MHz": 0.186, "highest_NQR_line_MHz": 0.142}, "H13": {"Vzz_1e21_V_per_m2": 2.62, "asymmetry": 0.11, "isotope": "2H", "quadrupole_coupling_size_MHz": 0.181, "highest_NQR_line_MHz": 0.141}, "H14": {"Vzz_1e21_V_per_m2": 2.51, "asymmetry": 0.07, "isotope": "2H", "quadrupole_coupling_size_MHz": 0.174, "highest_NQR_line_MHz": 0.133}, "H15": {"Vzz_1e21_V_per_m2": 2.86, "asymmetry": 0.06, "isotope": "2H", "quadrupole_coupling_size_MHz": 0.198, "highest_NQR_line_MHz": 0.151}, "H16": {"Vzz_1e21_V_per_m2": 2.53, "asymmetry": 0.06, "isotope": "2H", "quadrupole_coupling_size_MHz": 0.175, "highest_NQR_line_MHz": 0.134}, "H17": {"Vzz_1e21_V_per_m2": 2.6, "asymmetry": 0.08, "isotope": "2H", "quadrupole_coupling_size_MHz": 0.18, "highest_NQR_line_MHz": 0.138}, "Ni": {"Vzz_1e21_V_per_m2": -17.0, "asymmetry": 0.09, "isotope": "61Ni", "quadrupole_coupling_size_MHz": 66.5, "highest_NQR_line_MHz": 33.3}, "C1": {"Vzz_1e21_V_per_m2": 2.92, "asymmetry": 0.19}, "C2": {"Vzz_1e21_V_per_m2": 2.63, "asymmetry": 0.15}, "C3": {"Vzz_1e21_V_per_m2": 2.31, "asymmetry": 0.13}, "C4": {"Vzz_1e21_V_per_m2": 2.2, "asymmetry": 0.15}, "C5": {"Vzz_1e21_V_per_m2": 2.99, "asymmetry": 0.05}, "C6": {"Vzz_1e21_V_per_m2": 3.54, "asymmetry": 0.32}, "C7": {"Vzz_1e21_V_per_m2": 2.37, "asymmetry": 0.25}, "C8": {"Vzz_1e21_V_per_m2": 2.55, "asymmetry": 0.59}, "C9": {"Vzz_1e21_V_per_m2": 2.61, "asymmetry": 0.23}, "C10": {"Vzz_1e21_V_per_m2": 1.76, "asymmetry": 0.7}, "C11": {"Vzz_1e21_V_per_m2": 3.07, "asymmetry": 0.09}, "C12": {"Vzz_1e21_V_per_m2": 3.4, "asymmetry": 0.3}, "S1": {"Vzz_1e21_V_per_m2": 17.4, "asymmetry": 0.41, "isotope": "33S", "quadrupole_coupling_size_MHz": 29.1, "highest_NQR_line_MHz": 15.0}, "S2": {"Vzz_1e21_V_per_m2": 17.3, "asymmetry": 0.35, "isotope": "33S", "quadrupole_coupling_size_MHz": 29.1, "highest_NQR_line_MHz": 14.8}}}, "ground_state": {"method": "r²SCAN+rVV10", "program": "our DFT code", "energy_above_hull_meV_per_atom": 161, "magnetic_order": "none"}, "notes_on_the_results": {"notes": ["By Löwdin's projections, N1's p orbital along the axis of Vzz holds 1.50 electrons, and the two across it 1.18 each on average; N2's p orbital along the axis of Vzz holds 1.68 electrons, and the two across it 1.12 each on average. These counts move charge from anions to cations, so they compare only between sites with like neighbours, and to about 0.03 electron. In our tests such counts followed large changes of a gradient, but not always those of about 10%.", "The remaining notes are on the crystal's structure and ground state.", "Its volume ends 7% smaller and its cell's c ends 6% shorter than in the measured structure from which it began. The calculation leaves out thermal and zero-point expansion.", "In our tests on crystals of molecules, so narrow a gap in r²SCAN+rVV10 was typically 40 to 50% narrower than HSE06's."]}, "run_times": {"this_property": ["Our DFT code, r²SCAN+rVV10 single point with electric field gradients (67 atoms, 72 k-points): 31 s on 16 vCPUs (AMD EPYC).", "Our DFT code, r²SCAN+rVV10 single point (67 atoms, 72 k-points): 33 s on 16 vCPUs (AMD EPYC).", "Together these used 17 vCPU-minutes."]}}